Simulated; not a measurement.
{"formula": "V4W3Cr2", "space_group": "C2/m", "property": "optical response and colour of a metal", "method": {"name": "r²SCAN", "program": "dft", "known_error": "In our tests on 21 metals, its reflectance near 633 nm missed the measured one by 4 percentage points in the median, but by 19 to 28 in copper, TiN and AuAl₂, and in an earlier test by 38 in VN."}, "notes": ["The spectrum is that of independent particles, without local fields or spin–orbit coupling. The free electrons' damping isn't calculated, but taken as 0.1 eV. The transitions between bands are smeared by 0.1 eV, and their lifetimes, which would smooth peaks and dips, are left out.", "A reflectance is a flat surface's at normal incidence, and the colour is that of its mirror reflection in daylight. They and ε are means over polarisations. The film is free-standing and has that mean ε, and the sunlight is AM1.5G. The sphere is far smaller than the wavelength, and a value for a range is a mean over photon energy.", "The lowest plasmon is taken as the first energy at which ε₁ rises through zero with an ε₂ under 2, or under 5 if that zero is sharp. The strongest peak of energy loss can lie far higher. Over 8 eV ε₁ often grazes zero, so the plasmon can be many eV wide, and another zero could have counted. Its energy hasn't been tested against measurement.", "The remaining notes are on the crystal's structure and ground state.", "r²SCAN puts the magnetic metals Cr, Fe and Co too low in energy beside many of their compounds, so one that has been made can seem unstable, most of all where that element is among its competing phases."], "values": {"unscreened_plasma_energy_of_free_electrons_eV": 5.75, "least_unscreened_plasma_energy_over_polarisations_eV": 5.58, "polarisation_of_plasmon_and_onset": "none, as they are those of the mean ε", "lowest_plasmon_eV": 11.33, "interband_onset_eV": null, "reflectance_percent": {"450 nm": 58, "550 nm": 58, "633 nm": 58, "650 nm": 58}, "permittivity_at_633_nm": {"ε1": 1.3, "ε2": 27}, "interband_ε2": {"0.5 eV": 90, "0.75 eV": 52, "1 eV": 36, "1.25 eV": 31, "1.5 eV": 30, "2 eV": 26, "3 eV": 22, "5 eV": 18}, "colour_CIELAB": {"L*": 81, "a*": -1, "b*": 0, "C*": 1}, "sunlight_absorbed_by_an_opaque_piece_percent": 35, "daylight_through_a_10_nm_film_percent": 15, "width_of_hyperbolic_range_eV": 0.0, "absorption_of_a_small_sphere_in_water_um2_per_um3": {"400 to 700 nm": 10, "700 to 1350 nm": 4.3}, "mean_interband_ε2_from_800_to_2500_nm": 43}, "structure": {"cell": {"a": 9.041, "b": 4.242, "c": 6.562, "beta": 102.31}, "sites": [["V", "4i", 0.1156, 0, 0.6635], ["V", "4i", 0.3311, 0, 0.0059], ["W", "2a", 0, 0, 0], ["W", "4i", 0.439, 0, 0.6643], ["Cr", "4i", 0.2229, 0, 0.3333]], "relaxed_in": "r²SCAN", "starting_structure": "a calculated one from the Alexandria database"}, "ground_state": {"method": "r²SCAN", "program": "dft", "energy_above_hull_meV_per_atom": 53, "magnetic_order": "none"}, "notes_on_the_results": {"notes": ["The free electrons' plasma energy is 5.75 eV (6.0 along b, 5.7 at 32° from a and 5.6 at 20° from c). The mean ε₁ first rises through zero at 1.85 eV, but with an ε₂ of 27 that is too damped to count as a plasmon. The lowest zero that is sharp, or has little loss, is the plasmon at 11.33 eV.", "The mean ε₂ of the transitions between bands is already over 1 at 0.3 eV, the lowest energy that is looked at, so no onset is given. A clear window, in which it stays under 1 just above the plasmon, is looked for only where the plasmon lies under 5 eV.", "At 633 nm, depending on the polarisation, the reflectance runs from 56 to 58%, a contrast of 2 points.", "The absorption of a small sphere of it in water has no strong, clear peak between 0.5 and 5 eV, but rises to 26 μm² per μm³ by 5 eV. The sphere's plasmon needs ε₁ near −3.5 and a small ε₂.", "From 2.88 eV to 3.57 eV, ε₁ is negative for one polarisation and positive for another, and that is the widest of several such stretches. But to count as hyperbolic it has to be larger in size than ε₂ in both, and no such range is 0.05 eV wide. Within that stretch it comes nearest at 3.16 eV, where ε is −1.9 + 22i at 31° from c and 1.2 + 22i at 43° from a."]}, "run_times": {"this_property": ["r²SCAN single point with independent-particle optics (9 atoms, 480 k-points, 240-point k-mesh for the optics, 147 bands, k·p interpolation between the k-points): 3.3 min on 4 vCPUs (AMD EPYC)."]}}